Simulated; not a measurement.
{"formula": "TlBa4SbO8", "space_group": "Cmmm", "property": "orbital make-up of the electronic states", "method": {"name": "r²SCAN, with Löwdin's projections of the states", "program": "our DFT code", "known_error": "In our tests on 61 crystals, our DFT code and VASP agreed within 0.05 eV on a centre and 1 point on a share nine times in ten, but another choice of orbitals often changes a share by 10 to 60% of itself, and typically moves a centre by 0.1 eV, or by 0.3 for an early metal's d and 0.7 for a metal's p."}, "notes": ["Our DFT code projects the states on free atoms' orbitals, made orthogonal by Löwdin's method, and our own script averages over energy, so counts and shares are approximate.", "A shell's centre is the mean energy of the middle 80% of its filled states, over all its element's atoms, and its marks are the means around their 10% and 90% points. Its count includes its share of the bonds, so a formally empty shell has one too.", "What a shell has below the lowest energy that is counted, as in the 2s bands of N, O and F, is left out, so its count can be short.", "The shares of the highest filled and the lowest empty state are means over any states that are degenerate with them. Those within 0.3 eV can differ, since a flatter band nearby can outweigh that state.", "The rest of the states lies in shells that aren't named, such as most elements' outer s, or in no orbital, as between the atoms. Most metals' empty p shells aren't projected on, so their neighbours' counts and shares take in part of that weight.", "The empty d shell of Ba is projected on for the shares, and not for the counts.", "The d shell of Ba is wide enough to take in part of the neighbours' states, so its weight in the filled states can be too high.", "These states are calculated without spin–orbit coupling, which would split Ba 5p, Sb 5p and Tl 6p.", "The remaining notes are on the crystal's structure and ground state.", "The gap in r²SCAN is typically 20 to 30% too narrow, by our tests."], "structure": {"cell": {"a": 6.05, "b": 13.126, "c": 6.068}, "sites": [["Tl", "2a", 0, 0, 0], ["Ba", "4i", 0, 0.3567, 0], ["Ba", "4j", 0, 0.1448, 0.5], ["Sb", "2c", 0.5, 0, 0.5], ["O", "4i", 0, 0.1628, 0], ["O", "4j", 0, 0.3454, 0.5], ["O", "8o", 0.268, 0, 0.27]], "relaxed_in": "r²SCAN", "starting_structure": "a calculated one, made by putting other elements into a structure from the Materials Project or the Crystallography Open Database and relaxing it with the learned potential PET-OMat"}, "values": {"filled_shells": {"Tl 6s": {"electrons_per_atom": 0.8, "centre_eV": -5.13, "lower_mark_eV": -7.7, "upper_mark_eV": -2.0}, "Tl 6p": {"electrons_per_atom": 0.7, "centre_eV": -3.21, "lower_mark_eV": -8.8, "upper_mark_eV": -1.5}, "Ba 5p": {"electrons_per_atom": 5.9, "centre_eV": -10.94, "lower_mark_eV": -11.3, "upper_mark_eV": -10.1}, "Sb 5s": {"electrons_per_atom": 0.7, "centre_eV": -7.37, "lower_mark_eV": -9.5, "upper_mark_eV": -5.2}, "Sb 5p": {"electrons_per_atom": 1.1, "centre_eV": -4.03, "lower_mark_eV": -6.7, "upper_mark_eV": -2.5}, "O 2p": {"electrons_per_atom": 5.2, "centre_eV": -1.57, "lower_mark_eV": -4.6, "upper_mark_eV": -0.5}}, "shares_within_0.3_eV_of_the_valence_band_top_percent": {"O 2p": 87, "Ba 5d": 2, "Tl 6s": 1, "the rest": 9}, "shares_within_0.3_eV_of_the_conduction_band_bottom_percent": {"O 2p": 33, "Tl 6s": 19, "Sb 5s": 8, "Ba 5d": 6, "the rest": 32}, "shares_of_the_highest_filled_state_percent": {"O 2p": 87, "Ba 5d": 2, "Tl 6s": 1, "the rest": 10}, "shares_of_the_lowest_empty_state_percent": {"O 2p": 31, "Tl 6s": 18, "Sb 5s": 8, "Ba 5d": 7, "the rest": 36}}, "ground_state": {"method": "r²SCAN", "program": "our DFT code", "energy_above_hull_meV_per_atom": 0, "magnetic_order": "none"}, "notes_on_the_results": {"notes": ["Energies are from the valence-band top, and states are counted down to −12 eV, or −17 for Tl 6s, Ba 5p and Sb 5s. A shell may have gaps between its marks, so its centre is a mean and needn't be a level. Weight in a distant band can pull a mark far out, and the centre too.", "The highest energy at which Ba 5p holds most of the states is −10.48 eV, and the next band begins 0.20 eV above that."]}, "run_times": {"this_property": ["Our DFT code, r²SCAN single point with density of states, 2 runs (14 atoms, 100 k-points, 900-point k-mesh for the density of states): 17 to 28 s each on 16 vCPUs (AMD EPYC).", "Of these, the runs added for the analysis of the shells (methods run: r²SCAN) used 4.5 vCPU-minutes.", "Of these, the runs added for the analysis of the band edges (methods run: r²SCAN) used 7.5 vCPU-minutes.", "A calculation may also rest on runs that weren't added for it."]}}